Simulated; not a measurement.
{"material": "amorphous Zr₅₀Hf₃₅Al₁₅ oxynitride with 16% N", "family": "amorphous high-κ oxides", "design": {"base": "Zr", "second": "Al", "second_percent": 15, "third": "Hf", "third_percent": 35, "fourth": null, "fourth_percent": 0, "nitrogen": 16}, "nominal_atomic_percent": {"Al": 5.39, "Hf": 12.58, "N": 10.25, "O": 53.81, "Zr": 17.97}, "method": "One cell of this glass, which learned potentials quenched from the melt and DFT then relaxed. One cell's values scatter about the glass's. Springs kept the hot anions from pairing. So fast a quench leaves more disorder than a real glass has, and the composition may really crystallise or unmix. VASP then calculated the cells in r²SCAN+rVV10 at one k-point, without spin. A cell counts as relaxed if no force is over 0.15 eV/Å. A learned potential proposes how the ions follow a strain or a field, and directions in which it slides are pinned. That can leave one cell's modulus a fifth too high. The moduli are Voigt's averages, an upper bound. Neighbours are counted within 1.32 times the cation's usual distance to its three nearest anions, and their means are over the cations. The mean bond length averages each kind of bond's median. The formation energy is from the elements' crystals and molecules, whose runs had their own cutoff and k-meshes, with no correction. The electrons' responses are plain r²SCAN's. The spectrum is of independent electrons on a finer mesh, with the empty bands raised by HSE06's shift. Tauc's line is fitted where α is 30,000 to 200,000 per cm, and no gap is given where it ends well below the cells' lowest transitions. The index is at 633 nm, from ε∞ in a finite field, with that spectrum's dispersion.", "check_against_measurements": {"summary": "Against measurements on dense films and bulk glasses of oxides and oxynitrides, this method's mean error, and its root-mean-square error in a change, were: density 1% low and 5% (45 cases); Young's modulus 18% low and 21% (29 cases); index 1% high and 3% (34 cases); dielectric constant κ 3% low and 37% (76 cases); Tauc gap 13% low and 23% (31 cases, and 1 with no value). Over amorphous materials of all sorts, they were 1% high and 2% for 50 bond lengths, and 1% high and 13% for 53 coordination numbers. No formation energy or thermal conductivity was compared.", "properties": {"density": {"bar": "met", "least_change_taken_as_resolved": "12%"}, "Young's modulus": {"bar": "missed, with an error in a change of 21% (23% among films), against a bar of 11% and 64% for predicting no change", "least_change_taken_as_resolved": "26%"}, "refractive index": {"bar": "missed, with an error in a change of 4.1% among films, against a bar of 3.5% and 19% for predicting no change", "least_change_taken_as_resolved": "7%"}, "dielectric constant κ": {"bar": "missed, with an error in a change of 37% (45% among films), against a bar of 15% and 90% for predicting no change", "least_change_taken_as_resolved": "57%"}, "Tauc gap": {"bar": "missed, with an error in a change of 23%, against a bar of 9% and 39% for predicting no change", "least_change_taken_as_resolved": "26%"}, "mean bond length": {"bar": "missed, with an error in a change of 2.7% among films, against a bar of 2% and 22% for predicting no change", "least_change_taken_as_resolved": "4%"}, "mean coordination number": {"bar": "missed, with an error in a change of 13% (15% among films), against a bar of 10% and 69% for predicting no change", "least_change_taken_as_resolved": "17%"}}}, "known_limit": "In the comparison with measurements, five of nine films with much La or Zr had a calculated κ of 1.6 to 1.8 times the measured one, though two of LaLuO₃ had a third too little. So a rise in κ that comes from adding either may not be real.", "atoms_in_the_cell": {"Al": 5, "Hf": 13, "N": 11, "O": 53, "Zr": 18}, "density_g_per_cm3": 6.745, "youngs_modulus_gpa": 161.087, "mean_coordination": 6.0, "mean_bond_length_angstrom": 2.098, "formation_energy_ev_per_atom": -3.245, "static_dielectric_constant": 22.656, "refractive_index": 2.232, "tauc_gap_ev": 3.809, "bulk_modulus_gpa": 150.689, "shear_modulus_gpa": 60.933, "electronic_dielectric_constant": 4.757, "hse06_gap_between_levels_at_gamma_ev": 3.679, "failures": [], "structure_from_the_learned_potential": {"cubic_cell_side_angstrom": 10.785, "positions_angstrom": {"Al": [[0.981, 1.787, 3.709], [8.721, 9.523, 0.719], [9.404, 1.577, 1.335], [0.375, 0.819, 9.1], [1.691, 4.858, 3.742]], "Hf": [[9.28, 6.328, 2.663], [6.178, 4.142, 9.021], [1.411, 8.428, 8.551], [4.246, 7.11, 9.29], [3.726, 0.13, 9.254], [3.349, 7.553, 3.92], [8.92, 9.392, 8.021], [10.613, 9.396, 3.303], [6.824, 6.696, 7.274], [3.192, 3.235, 9.475], [10.762, 3.823, 0.037], [7.836, 8.576, 4.426], [1.304, 0.175, 0.88]], "N": [[7.673, 5.771, 8.856], [8.624, 8.617, 9.819], [0.144, 1.736, 10.745], [9.786, 0.442, 7.942], [9.721, 7.755, 4.303], [2.298, 6.3, 2.549], [4.879, 2.27, 8.688], [9.74, 8.05, 1.585], [7.633, 2.844, 8.158], [7.414, 5.242, 6.02], [5.487, 5.2, 2.059]], "O": [[4.458, 4.942, 10.008], [2.897, 3.764, 7.522], [6.288, 9.834, 4.606], [7.729, 8.445, 6.461], [5.424, 8.192, 7.744], [4.816, 3.943, 5.692], [9.008, 3.363, 0.868], [6.587, 3.06, 10.643], [8.289, 2.1, 4.802], [2.922, 6.838, 0.052], [10.168, 5.345, 6.185], [9.825, 2.919, 6.543], [2.166, 1.475, 9.049], [7.741, 1.673, 2.137], [10.272, 2.319, 2.912], [10.105, 10.657, 1.677], [3.213, 1.398, 5.021], [8.36, 0.476, 0.007], [2.072, 1.351, 2.403], [5.183, 0.479, 2.579], [10.559, 5.649, 1.071], [5.464, 7.837, 10.714], [1.458, 9.161, 1.951], [1.564, 9.995, 7.273], [5.887, 2.914, 3.411], [10.154, 4.798, 9.229], [10.488, 8.077, 7.309], [6.126, 1.233, 5.893], [5.564, 10.697, 10.138], [3.309, 10.682, 0.491], [0.715, 0.188, 4.418], [1.952, 4.211, 0.003], [4.712, 6.392, 4.934], [8.172, 4.524, 3.369], [7.104, 9.26, 1.6], [7.232, 6.946, 3.437], [1.528, 8.514, 4.575], [8.736, 10.271, 3.919], [3.065, 3.928, 3.053], [2.608, 6.836, 7.803], [4.057, 0.1, 7.201], [10.734, 5.349, 3.677], [5.121, 5.686, 7.82], [7.927, 5.932, 0.988], [1.069, 3.313, 4.595], [3.928, 9.056, 5.314], [4.606, 8.229, 2.471], [0.902, 10.022, 9.858], [3.975, 2.846, 0.784], [7.182, 10.674, 7.841], [3.315, 8.958, 9.17], [0.414, 7.304, 9.898], [2.095, 5.95, 5.173]], "Zr": [[4.426, 2.155, 6.523], [7.162, 3.659, 1.727], [3.501, 5.394, 6.542], [5.611, 9.792, 6.507], [1.186, 7.305, 1.07], [6.174, 4.93, 4.423], [3.53, 5.057, 1.259], [3.953, 2.17, 2.603], [7.007, 1.235, 9.592], [6.27, 6.993, 1.583], [8.352, 1.517, 6.787], [0.241, 7.003, 5.623], [5.134, 9.801, 1.22], [8.992, 4.488, 7.597], [9.217, 6.709, 10.252], [9.753, 3.616, 4.571], [2.374, 10.327, 5.567], [6.949, 0.939, 3.806]]}}, "structure_relaxed_by_dft": {"cubic_cell_side_angstrom": 10.788, "positions_angstrom": {"Al": [[0.973, 1.789, 3.695], [8.731, 9.525, 0.722], [9.399, 1.575, 1.316], [0.376, 0.823, 9.102], [1.69, 4.861, 3.752]], "Hf": [[9.281, 6.323, 2.672], [6.184, 4.156, 9.029], [1.41, 8.438, 8.55], [4.237, 7.124, 9.293], [3.744, 0.143, 9.249], [3.351, 7.561, 3.923], [8.922, 9.404, 8.019], [10.614, 9.404, 3.308], [6.819, 6.724, 7.293], [3.193, 3.236, 9.492], [10.762, 3.827, 0.053], [7.834, 8.574, 4.434], [1.315, 0.171, 0.879]], "N": [[7.671, 5.767, 8.86], [8.645, 8.614, 9.815], [0.138, 1.736, 10.754], [9.787, 0.445, 7.947], [9.725, 7.753, 4.292], [2.29, 6.3, 2.567], [4.878, 2.227, 8.714], [9.757, 8.046, 1.576], [7.606, 2.852, 8.148], [7.419, 5.272, 6.041], [5.491, 5.207, 2.053]], "O": [[4.439, 4.928, 9.992], [2.933, 3.741, 7.523], [6.284, 9.827, 4.587], [7.711, 8.469, 6.463], [5.402, 8.217, 7.74], [4.843, 3.95, 5.707], [9.003, 3.366, 0.868], [6.595, 3.067, 10.644], [8.295, 2.097, 4.797], [2.943, 6.835, 0.072], [10.173, 5.344, 6.188], [9.817, 2.914, 6.555], [2.165, 1.468, 9.06], [7.739, 1.671, 2.131], [10.273, 2.329, 2.895], [10.115, 10.659, 1.675], [3.241, 1.402, 4.989], [8.354, 0.471, 0.014], [2.07, 1.347, 2.402], [5.188, 0.484, 2.577], [10.565, 5.648, 1.085], [5.475, 7.84, 10.703], [1.469, 9.167, 1.959], [1.565, 9.986, 7.263], [5.893, 2.922, 3.417], [10.147, 4.797, 9.244], [10.48, 8.083, 7.309], [6.124, 1.222, 5.89], [5.576, 10.673, 10.134], [3.317, 10.68, 0.482], [0.71, 0.197, 4.413], [1.948, 4.209, 0.014], [4.713, 6.403, 4.943], [8.181, 4.525, 3.379], [7.11, 9.25, 1.607], [7.234, 6.947, 3.432], [1.524, 8.522, 4.585], [8.735, 10.263, 3.905], [3.064, 3.936, 3.068], [2.616, 6.836, 7.818], [4.035, 0.099, 7.186], [10.737, 5.348, 3.689], [5.127, 5.702, 7.832], [7.932, 5.934, 0.988], [1.065, 3.306, 4.596], [3.93, 9.073, 5.287], [4.597, 8.227, 2.466], [0.897, 10.022, 9.858], [3.975, 2.845, 0.798], [7.188, 10.684, 7.839], [3.307, 8.961, 9.183], [0.436, 7.298, 9.906], [2.1, 5.947, 5.182]], "Zr": [[4.418, 2.163, 6.531], [7.163, 3.658, 1.73], [3.511, 5.396, 6.549], [5.611, 9.811, 6.494], [1.195, 7.312, 1.073], [6.185, 4.941, 4.427], [3.529, 5.051, 1.268], [3.953, 2.165, 2.632], [6.991, 1.238, 9.602], [6.277, 7.005, 1.571], [8.346, 1.515, 6.785], [0.247, 7.004, 5.619], [5.134, 9.802, 1.217], [8.989, 4.492, 7.594], [9.24, 6.7, 10.264], [9.76, 3.611, 4.573], [2.372, 10.339, 5.558], [6.952, 0.931, 3.801]]}}, "run_times": ["melt and quench on the learned potential PET-MAD-S 1.6 (with VASP's single points, to correct its pressure), 6 runs (98 to 103 atoms): 5,495 to 7,495 s each on 4 vCPUs (AMD EPYC, Intel Xeon).", "r²SCAN+rVV10 relaxation in VASP, 6 runs (98 to 103 atoms): 269 to 855 s each on 16 vCPUs (AMD EPYC, Intel Xeon).", "r²SCAN response to a field in VASP, 4 runs (100 to 103 atoms): 1,135 to 2,203 s each on 16 vCPUs (AMD EPYC, Intel Xeon).", "r²SCAN+rVV10 force constants in VASP, 4 runs (100 to 103 atoms): 586 to 879 s each on 16 vCPUs (AMD EPYC).", "r²SCAN+rVV10 elastic constants in VASP, 6 runs (98 to 103 atoms): 879 to 1,392 s each on 16 vCPUs (AMD EPYC, Intel Xeon).", "HSE06 levels in VASP, 4 runs (100 to 103 atoms): 196 to 322 s each on 16 vCPUs (AMD EPYC, Intel Xeon).", "r²SCAN optical spectrum in VASP, 4 runs (100 to 103 atoms): 605 to 1,162 s each on 16 vCPUs (AMD EPYC)."]}